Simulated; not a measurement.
{"formula": "AgGaSnSe4", "space_group": "I-4", "property": "Mössbauer parameters", "of": {"nucleus": "119Sn"}, "method": {"name": "r²SCAN+rVV10", "program": "dft", "known_error": "In our tests its isomer shifts missed 27 measured ones by 0.12 mm/s on average, and its splittings were typically a quarter off, and too large for tin(II)."}, "notes": ["The parameters are for atoms at rest. Velocities are for the γ ray of 23.87 keV. The splitting has the sign of eQVzz, for the excited level's tabulated quadrupole moment Q of −132 mb (Stone, IAEA, INDC(NDS)-0833, 2021).", "The isomer shift is against CaSnO₃ or SnO₂, from the density at the nucleus by a straight line that is fitted to the measured shifts of 27 sites. How well it ranks similar crystals hasn't been tested.", "Spin–orbit coupling is left out, which can move the gradients at and beside Sn. In our tests it moved some heavy elements' by next to nothing, and Bi's in Bi₂Se₃ by over half.", "The remaining notes are on the crystal's structure and ground state.", "r²SCAN+rVV10 puts Cu's and Ag's filled d levels too high, so such a compound's gap is typically 0.6 to 1.1 eV too narrow, and can close."], "structure": {"cell": {"a": 5.834, "c": 10.883}, "sites": [["Ag", "2a", 0, 0, 0], ["Ga", "2b", 0, 0, 0.5], ["Sn", "2c", 0, 0.5, 0.25], ["Se", "8g", 0.2153, 0.2519, 0.6329]], "relaxed_in": "r²SCAN+rVV10", "starting_structure": "a calculated one from the Materials Project"}, "values": {"sites": {"Sn": {"isomer_shift_mm_per_s": 1.65, "quadrupole_splitting_mm_per_s": -0.21, "Vzz_1e21_V_per_m2": 2.56, "asymmetry": 0, "Vzz_axis": "along c"}}}, "ground_state": {"method": "r²SCAN+rVV10", "program": "dft", "energy_above_hull_meV_per_atom": 10, "magnetic_order": "none"}, "notes_on_the_results": {"notes": ["By Löwdin's projections, Sn's valence shell holds 1.28 s and 2.04 p electrons, of which the p orbital along the axis of Vzz holds 0.68 electrons, and the two across it 0.68 each on average. These counts move charge from anions to cations, so they compare only between sites with like neighbours, and to about 0.03 electron. In our tests an imbalance of under 0.2 electron followed the gradient poorly. In a few test crystals an s electron was worth about +3.6 mm/s of shift, and a p electron −0.4."]}, "run_times": {"this_property": ["r²SCAN+rVV10 single point with electric field gradients (7 atoms, 200 k-points): 24 s on 4 vCPUs (AMD EPYC).", "r²SCAN+rVV10 single point (7 atoms, 200 k-points): 28 s on 4 vCPUs (AMD EPYC).", "Together these used 3.5 vCPU-minutes."]}}